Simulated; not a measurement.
{"material": "amorphous Al₀.₈Zr₀.₂O₁.₁₆N₀.₂₉ on 4H-SiC", "family": "amorphous insulators on GaN and silicon carbide", "design": {"channel": "4H-SiC", "host": "Al", "guest": "Zr", "share": 0.2, "nitrogen": 0.2}, "what": "one periodic stack of amorphous Al₀.₈Zr₀.₂O₁.₁₆N₀.₂₉ and 4H-SiC(0001), with two interfaces", "formula": "Al37Zr9C120H24N15O63Si120", "method": "Quenched from the melt with the learned potential PET-MAD, and partly relaxed in r²SCAN with the channel's inner planes held. The barriers use this stack's line-up, HSE06 edges for the channel, and dielectric-dependent PBE0 edges for the vibrating glass. The channel is two mirrored halves, whose backs are capped with hydrogen and face each other across a gap.", "check_against_measurements": {"summary": "Barriers for holes were compared with 18 photoemission values from three groups, mostly of simple oxides on GaN. A change of insulator within one group's values was 0.63 eV off, against 1.03 eV for predicting no change, but among the metal oxides alone it was hardly better than predicting no change. Barriers for electrons failed the same check (1.6 eV off, no better than no change), and oxynitrides, the interface's own dipole and the other properties are unchecked.", "properties": {"barrier for holes": {"bar": "missed, with an error in a change of 0.63 eV, where 0.5 was allowed and predicting no change gives 1.03", "least_change_taken_as_resolved": "0.65 eV"}}, "failed": {"barrier for electrons": "an error in a change of 1.63 eV, against a bar of 0.50 and 1.60 for predicting no change"}}, "known_limit": "Against 12 measured cases on GaN and SiC, ten of this method's conduction edges were within about 0.8 eV, as often high as low. MgO's was about 3 eV too low, and that of an oxide of Al and Ti 1.5 eV too high. So a change in the barrier for electrons between insulators was no better than predicting none.", "caveats": ["By our own rule, a cell is partly crystallised if its cations' strongest Bragg peak is over half a perfect crystal's. Glassy ones have 0.15 to 0.4 of it, and some lie between.", "The hybrid's gaps of these glasses can miss those of real films by about 2 eV either way. Silica's is 9.9 eV against a measured 8.9 (Afanas'ev and Stesmans, 2000), and MgO's barriers on GaN are 2.3 eV for holes and 0.1 for electrons, against a measured 1.2 and 2.8 (Supardan and colleagues, 2019)."], "against_photoemission": "This very pair wasn't compared. In the check's Al₂O₃ on 4H-SiC, the insulator's conduction edge over the channel's valence edge is 0.82 eV below one group's measured value, and the barrier for holes is 0.71 eV above one group's measured value. Nitrogen moves the valence edge, and this design may miss by another amount.", "quench_ps": 13.8, "partly_crystallised": false, "strongest_bragg_peak_of_the_cations": 0.272, "barriers_ev": {"electrons": 0.141, "holes": 2.315}, "r2scan_gap_at_one_k_point_ev": 1.866, "largest_force_left_ev_angstrom": 0.052, "structure_from_learned_potential": {"lattice_angstrom": [[9.228, 5.328, 0.0], [-9.228, 5.328, 0.0], [0.0, 0.0, 44.896]], "sites_fractional": [["Si", 0.9979, 0.5012, 0.6127], ["Si", 0.1646, 0.8319, 0.6086], ["Si", 0.9997, 0.9999, 0.6123], ["Si", 0.1683, 0.3382, 0.6099], ["Si", 0.3372, 0.6686, 0.6102], ["Si", 0.334, 0.1627, 0.6128], ["Si", 0.498, 0.5, 0.6086], ["Si", 0.669, 0.8357, 0.6103], ["Si", 0.4988, 0.997, 0.6131], ["Si", 0.67, 0.34, 0.611], ["Si", 0.8356, 0.6709, 0.6112], ["Si", 0.8409, 0.1747, 0.6145], ["C", 0.1662, 0.6639, 0.5973], ["C", 0.3347, 0.9992, 0.5967], ["C", 0.1685, 0.1683, 0.5983], ["C", 0.3341, 0.502, 0.5953], ["C", 0.5009, 0.8354, 0.5963], ["C", 0.5002, 0.3325, 0.5969], ["C", 0.6672, 0.6667, 0.5965], ["C", 0.836, 0.0052, 0.5977], ["C", 0.6678, 0.1685, 0.5994], ["C", 0.8356, 0.5034, 0.5971], ["C", 0.9996, 0.8351, 0.5957], ["C", 0.0011, 0.3372, 0.5971], ["Si", 0.1662, 0.6654, 0.5547], ["Si", 0.3342, 0.0003, 0.5547], ["Si", 0.1668, 0.1665, 0.5553], ["Si", 0.3334, 0.5005, 0.5538], ["Si", 0.5, 0.8342, 0.5545], ["Si", 0.4998, 0.3325, 0.5546], ["Si", 0.667, 0.6668, 0.5544], ["Si", 0.8341, 0.0017, 0.5553], ["Si", 0.6667, 0.1665, 0.5558], ["Si", 0.834, 0.5005, 0.5547], ["Si", 0.9995, 0.8339, 0.5543], ["Si", 0.9995, 0.3337, 0.5549], ["C", 0.1667, 0.5, 0.5404], ["C", 0.3333, 0.8333, 0.5404], ["C", 0.1667, 1.0, 0.5404], ["C", 0.3333, 0.3333, 0.5404], ["C", 0.5, 0.6667, 0.5404], ["C", 0.5, 0.1667, 0.5404], ["C", 0.6667, 0.5, 0.5404], ["C", 0.8333, 0.8333, 0.5404], ["C", 0.6667, 1.0, 0.5404], ["C", 0.8333, 0.3333, 0.5404], ["C", 0.0, 0.6667, 0.5404], ["C", 0.0, 0.1667, 0.5404], ["Si", 0.1667, 0.5, 0.4982], ["Si", 0.3333, 0.8333, 0.4982], ["Si", 0.1667, 1.0, 0.4982], ["Si", 0.3333, 0.3333, 0.4982], ["Si", 0.5, 0.6667, 0.4982], ["Si", 0.5, 0.1667, 0.4982], ["Si", 0.6667, 0.5, 0.4982], ["Si", 0.8333, 0.8333, 0.4982], ["Si", 0.6667, 1.0, 0.4982], ["Si", 0.8333, 0.3333, 0.4982], ["Si", 0.0, 0.6667, 0.4982], ["Si", 0.0, 0.1667, 0.4982], ["C", 0.1667, 0.6667, 0.4842], ["C", 0.3333, 0.0, 0.4842], ["C", 0.1667, 0.1667, 0.4842], ["C", 0.3333, 0.5, 0.4842], ["C", 0.5, 0.8333, 0.4842], ["C", 0.5, 0.3333, 0.4842], ["C", 0.6667, 0.6667, 0.4842], ["C", 0.8333, 0.0, 0.4842], ["C", 0.6667, 0.1667, 0.4842], ["C", 0.8333, 0.5, 0.4842], ["C", 0.0, 0.8333, 0.4842], ["C", 0.0, 0.3333, 0.4842], ["Si", 0.1667, 0.6667, 0.4421], ["Si", 0.3333, 0.0, 0.4421], ["Si", 0.1667, 0.1667, 0.4421], ["Si", 0.3333, 0.5, 0.4421], ["Si", 0.5, 0.8333, 0.4421], ["Si", 0.5, 0.3333, 0.4421], ["Si", 0.6667, 0.6667, 0.4421], ["Si", 0.8333, 0.0, 0.4421], ["Si", 0.6667, 0.1667, 0.4421], ["Si", 0.8333, 0.5, 0.4421], ["Si", 0.0, 0.8333, 0.4421], ["Si", 0.0, 0.3333, 0.4421], ["C", 1.0, 0.5, 0.4282], ["C", 0.1667, 0.8333, 0.4282], ["C", 0.0, 0.0, 0.4282], ["C", 0.1667, 0.3333, 0.4282], ["C", 0.3333, 0.6667, 0.4282], ["C", 0.3333, 0.1667, 0.4282], ["C", 0.5, 0.5, 0.4282], ["C", 0.6667, 0.8333, 0.4282], ["C", 0.5, 1.0, 0.4282], ["C", 0.6667, 0.3333, 0.4282], ["C", 0.8333, 0.6667, 0.4282], ["C", 0.8333, 0.1667, 0.4282], ["Si", 1.0, 0.5, 0.3861], ["Si", 0.1667, 0.8333, 0.3861], ["Si", 0.0, 0.0, 0.3861], ["Si", 0.1667, 0.3333, 0.3861], ["Si", 0.3333, 0.6667, 0.3861], ["Si", 0.3333, 0.1667, 0.3861], ["Si", 0.5, 0.5, 0.3861], ["Si", 0.6667, 0.8333, 0.3861], ["Si", 0.5, 1.0, 0.3861], ["Si", 0.6667, 0.3333, 0.3861], ["Si", 0.8333, 0.6667, 0.3861], ["Si", 0.8333, 0.1667, 0.3861], ["C", 0.1667, 0.6667, 0.372], ["C", 0.3333, 0.0, 0.372], ["C", 0.1667, 0.1667, 0.372], ["C", 0.3333, 0.5, 0.372], ["C", 0.5, 0.8333, 0.372], ["C", 0.5, 0.3333, 0.372], ["C", 0.6667, 0.6667, 0.372], ["C", 0.8333, 0.0, 0.372], ["C", 0.6667, 0.1667, 0.372], ["C", 0.8333, 0.5, 0.372], ["C", 0.0, 0.8333, 0.372], ["C", 0.0, 0.3333, 0.372], ["H", 0.1667, 0.6667, 0.3482], ["H", 0.3333, 0.0, 0.3482], ["H", 0.1667, 0.1667, 0.3482], ["H", 0.3333, 0.5, 0.3482], ["H", 0.5, 0.8333, 0.3482], ["H", 0.5, 0.3333, 0.3482], ["H", 0.6667, 0.6667, 0.3482], ["H", 0.8333, 0.0, 0.3482], ["H", 0.6667, 0.1667, 0.3482], ["H", 0.8333, 0.5, 0.3482], ["H", 0.0, 0.8333, 0.3482], ["H", 0.0, 0.3333, 0.3482], ["Si", 0.0018, 0.5072, 0.0005], ["Si", 0.1703, 0.8363, 0.9989], ["Si", 0.9997, 0.0026, 0.9987], ["Si", 0.1603, 0.333, 0.0016], ["Si", 0.3331, 0.6665, 0.0001], ["Si", 0.3384, 0.1753, 0.9974], ["Si", 0.4968, 0.5005, 0.0004], ["Si", 0.6669, 0.8363, 0.0], ["Si", 0.5057, 0.0098, 0.9993], ["Si", 0.6663, 0.3403, 0.0004], ["Si", 0.8325, 0.6727, 0.9994], ["Si", 0.8327, 0.1745, 0.0007], ["C", 0.1694, 0.67, 0.0141], ["C", 0.3362, 0.0059, 0.0123], ["C", 0.1671, 0.1684, 0.0128], ["C", 0.3307, 0.5006, 0.0143], ["C", 0.4993, 0.8368, 0.0127], ["C", 0.5008, 0.3381, 0.0146], ["C", 0.6639, 0.669, 0.0141], ["C", 0.8328, 0.0049, 0.0134], ["C", 0.6674, 0.1731, 0.0146], ["C", 0.8345, 0.5061, 0.0134], ["C", 0.0025, 0.8372, 0.0133], ["C", 0.998, 0.3379, 0.015], ["Si", 0.1672, 0.6672, 0.0561], ["Si", 0.3338, 0.0014, 0.0552], ["Si", 0.1669, 0.1664, 0.0554], ["Si", 0.3329, 0.5001, 0.0563], ["Si", 0.4997, 0.8339, 0.0557], ["Si", 0.5, 0.3339, 0.0561], ["Si", 0.6662, 0.6669, 0.056], ["Si", 0.8333, 0.0008, 0.0558], ["Si", 0.6665, 0.1676, 0.0563], ["Si", 0.8335, 0.5013, 0.0558], ["Si", 0.0007, 0.8341, 0.0555], ["Si", 0.9995, 0.334, 0.0566], ["C", 0.1667, 0.5, 0.07], ["C", 0.3333, 0.8333, 0.07], ["C", 0.1667, 1.0, 0.07], ["C", 0.3333, 0.3333, 0.07], ["C", 0.5, 0.6667, 0.07], ["C", 0.5, 0.1667, 0.07], ["C", 0.6667, 0.5, 0.07], ["C", 0.8333, 0.8333, 0.07], ["C", 0.6667, 1.0, 0.07], ["C", 0.8333, 0.3333, 0.07], ["C", 0.0, 0.6667, 0.07], ["C", 0.0, 0.1667, 0.07], ["Si", 0.1667, 0.5, 0.1122], ["Si", 0.3333, 0.8333, 0.1122], ["Si", 0.1667, 1.0, 0.1122], ["Si", 0.3333, 0.3333, 0.1122], ["Si", 0.5, 0.6667, 0.1122], ["Si", 0.5, 0.1667, 0.1122], ["Si", 0.6667, 0.5, 0.1122], ["Si", 0.8333, 0.8333, 0.1122], ["Si", 0.6667, 1.0, 0.1122], ["Si", 0.8333, 0.3333, 0.1122], ["Si", 0.0, 0.6667, 0.1122], ["Si", 0.0, 0.1667, 0.1122], ["C", 0.1667, 0.6667, 0.1262], ["C", 0.3333, 0.0, 0.1262], ["C", 0.1667, 0.1667, 0.1262], ["C", 0.3333, 0.5, 0.1262], ["C", 0.5, 0.8333, 0.1262], ["C", 0.5, 0.3333, 0.1262], ["C", 0.6667, 0.6667, 0.1262], ["C", 0.8333, 0.0, 0.1262], ["C", 0.6667, 0.1667, 0.1262], ["C", 0.8333, 0.5, 0.1262], ["C", 0.0, 0.8333, 0.1262], ["C", 0.0, 0.3333, 0.1262], ["Si", 0.1667, 0.6667, 0.1683], ["Si", 0.3333, 0.0, 0.1683], ["Si", 0.1667, 0.1667, 0.1683], ["Si", 0.3333, 0.5, 0.1683], ["Si", 0.5, 0.8333, 0.1683], ["Si", 0.5, 0.3333, 0.1683], ["Si", 0.6667, 0.6667, 0.1683], ["Si", 0.8333, 0.0, 0.1683], ["Si", 0.6667, 0.1667, 0.1683], ["Si", 0.8333, 0.5, 0.1683], ["Si", 0.0, 0.8333, 0.1683], ["Si", 0.0, 0.3333, 0.1683], ["C", 1.0, 0.5, 0.1821], ["C", 0.1667, 0.8333, 0.1821], ["C", 0.0, 0.0, 0.1821], ["C", 0.1667, 0.3333, 0.1821], ["C", 0.3333, 0.6667, 0.1821], ["C", 0.3333, 0.1667, 0.1821], ["C", 0.5, 0.5, 0.1821], ["C", 0.6667, 0.8333, 0.1821], ["C", 0.5, 1.0, 0.1821], ["C", 0.6667, 0.3333, 0.1821], ["C", 0.8333, 0.6667, 0.1821], ["C", 0.8333, 0.1667, 0.1821], ["Si", 1.0, 0.5, 0.2243], ["Si", 0.1667, 0.8333, 0.2243], ["Si", 0.0, 0.0, 0.2243], ["Si", 0.1667, 0.3333, 0.2243], ["Si", 0.3333, 0.6667, 0.2243], ["Si", 0.3333, 0.1667, 0.2243], ["Si", 0.5, 0.5, 0.2243], ["Si", 0.6667, 0.8333, 0.2243], ["Si", 0.5, 1.0, 0.2243], ["Si", 0.6667, 0.3333, 0.2243], ["Si", 0.8333, 0.6667, 0.2243], ["Si", 0.8333, 0.1667, 0.2243], ["C", 0.1667, 0.6667, 0.2384], ["C", 0.3333, 0.0, 0.2384], ["C", 0.1667, 0.1667, 0.2384], ["C", 0.3333, 0.5, 0.2384], ["C", 0.5, 0.8333, 0.2384], ["C", 0.5, 0.3333, 0.2384], ["C", 0.6667, 0.6667, 0.2384], ["C", 0.8333, 0.0, 0.2384], ["C", 0.6667, 0.1667, 0.2384], ["C", 0.8333, 0.5, 0.2384], ["C", 0.0, 0.8333, 0.2384], ["C", 0.0, 0.3333, 0.2384], ["H", 0.1667, 0.6667, 0.2622], ["H", 0.3333, 0.0, 0.2622], ["H", 0.1667, 0.1667, 0.2622], ["H", 0.3333, 0.5, 0.2622], ["H", 0.5, 0.8333, 0.2622], ["H", 0.5, 0.3333, 0.2622], ["H", 0.6667, 0.6667, 0.2622], ["H", 0.8333, 0.0, 0.2622], ["H", 0.6667, 0.1667, 0.2622], ["H", 0.8333, 0.5, 0.2622], ["H", 0.0, 0.8333, 0.2622], ["H", 0.0, 0.3333, 0.2622], ["Al", 0.3456, 0.5081, 0.668], ["N", 0.2028, 0.8382, 0.7637], ["O", 0.9938, 0.2212, 0.8872], ["O", 0.8006, 0.8122, 0.6987], ["Al", 0.9515, 0.371, 0.7439], ["O", 0.245, 0.4489, 0.8615], ["O", 0.3919, 0.2364, 0.8049], ["O", 0.541, 0.2083, 0.9178], ["O", 0.8425, 0.3186, 0.9156], ["O", 0.6783, 0.1652, 0.863], ["Zr", 0.1357, 0.6876, 0.9277], ["Al", 0.9292, 0.8312, 0.6705], ["N", 0.2598, 0.6149, 0.8137], ["N", 0.3443, 0.8524, 0.9076], ["Al", 0.9494, 0.7859, 0.8381], ["O", 0.907, 0.7347, 0.7596], ["Al", 0.9961, 0.583, 0.848], ["O", 0.176, 0.369, 0.6464], ["Al", 0.4223, 0.2567, 0.7275], ["O", 0.5404, 0.025, 0.9627], ["O", 0.1599, 0.826, 0.6446], ["O", 0.1922, 0.3013, 0.8131], ["O", 0.4441, 0.916, 0.85], ["Al", 0.2343, 0.2103, 0.7847], ["O", 0.0754, 0.0358, 0.779], ["Al", 0.8326, 0.8403, 0.9468], ["O", 0.6709, 0.368, 0.6485], ["O", 0.8228, 0.5685, 0.7044], ["O", 0.9863, 0.9594, 0.8405], ["O", 0.6584, 0.3368, 0.9639], ["Al", 0.9473, 0.0906, 0.7628], ["O", 0.9475, 0.4131, 0.7047], ["Al", 0.7485, 0.632, 0.7797], ["O", 0.0546, 0.2912, 0.758], ["Zr", 0.4636, 0.0638, 0.8852], ["Al", 0.8122, 0.4281, 0.68], ["O", 0.1453, 0.3421, 0.9649], ["O", 0.9833, 0.4929, 0.6506], ["N", 0.0455, 0.7224, 0.8152], ["Al", 0.6164, 0.0255, 0.833], ["O", 0.5572, 0.2755, 0.7536], ["N", 0.5011, 0.3977, 0.7007], ["O", 0.0729, 0.8622, 0.6963], ["Al", 0.6832, 0.2084, 0.9408], ["O", 0.5314, 1.0, 0.7485], ["O", 0.3563, 0.6643, 0.647], ["Al", 0.497, 0.5311, 0.8924], ["O", 0.9698, 0.6932, 0.9172], ["O", 0.0296, 0.5436, 0.7602], ["N", 0.8568, 0.204, 0.6527], ["Al", 0.6219, 0.1758, 0.7317], ["O", 0.1811, 0.8185, 0.9633], ["Al", 0.5295, 0.8211, 0.6692], ["O", 0.3428, 0.6538, 0.962], ["O", 0.6709, 0.8356, 0.9628], ["Al", 0.8334, 0.9445, 0.8236], ["O", 0.8213, 0.6872, 0.9639], ["Al", 0.6887, 0.5521, 0.8363], ["Al", 0.9867, 0.3548, 0.9432], ["Al", 0.8095, 0.9708, 0.7117], ["O", 0.7997, 0.813, 0.9074], ["O", 0.3484, 0.659, 0.7539], ["O", 0.8423, 0.678, 0.6474], ["O", 0.5772, 0.8817, 0.8002], ["Al", 0.86, 0.265, 0.8778], ["O", 0.131, 0.6443, 0.8759], ["Al", 0.0636, 0.8593, 0.7805], ["O", 0.7804, 0.2225, 0.7528], ["O", 0.4736, 0.4775, 0.6457], ["N", 0.846, 0.6192, 0.8612], ["O", 0.9684, 0.4017, 0.8444], ["Al", 0.8052, 0.6402, 0.9011], ["O", 0.2822, 0.265, 0.7471], ["Al", 0.1493, 0.2836, 0.7248], ["Zr", 0.0396, 0.6952, 0.7224], ["Zr", 0.4556, 0.6777, 0.7879], ["O", 0.5947, 0.6128, 0.761], ["O", 0.9954, 0.9854, 0.6482], ["O", 0.0114, 0.511, 0.9636], ["Zr", 0.3375, 0.2978, 0.847], ["O", 0.6641, 0.8292, 0.6459], ["O", 0.6716, 0.2413, 0.6953], ["Al", 0.6792, 0.1126, 0.6702], ["O", 0.1515, 0.4784, 0.9207], ["Al", 0.6906, 0.8759, 0.8888], ["O", 0.359, 0.1984, 0.9621], ["O", 0.7689, 0.9594, 0.7505], ["Al", 0.168, 0.3563, 0.8952], ["N", 0.3509, 0.1578, 0.6511], ["O", 0.8358, 0.2054, 0.964], ["O", 0.764, 0.7349, 0.8143], ["Al", 0.1425, 0.4272, 0.8285], ["N", 0.5024, 0.7098, 0.8954], ["Al", 0.6809, 0.0406, 0.774], ["O", 0.3783, 0.0769, 0.7168], ["N", 0.2015, 0.4361, 0.6998], ["Al", 0.4956, 0.3345, 0.6632], ["Al", 0.1531, 0.6733, 0.7874], ["O", 0.9947, 0.1061, 0.7196], ["O", 0.348, 0.1389, 0.8672], ["Al", 0.3079, 0.4711, 0.9452], ["Al", 0.3124, 0.631, 0.7148], ["O", 0.4698, 0.4831, 0.9637], ["Zr", 0.4964, 0.8445, 0.9345], ["N", 0.3398, 0.3782, 0.9121], ["N", 0.2626, 0.772, 0.7075], ["N", 0.4975, 0.9792, 0.6528], ["Zr", 0.3383, 0.7161, 0.8672], ["O", 0.6896, 0.4659, 0.8019], ["O", 0.979, 0.9914, 0.9627], ["N", 0.5164, 0.4863, 0.8525], ["O", 0.6197, 0.1414, 0.8033], ["N", 0.4811, 0.6643, 0.6959], ["Al", 0.3492, 0.9133, 0.7372], ["Al", 0.0314, 0.3671, 0.6706], ["Zr", 0.2929, 0.9612, 0.6738], ["O", 0.7166, 0.9399, 0.8516], ["O", 0.8513, 0.0783, 0.7986], ["O", 0.6298, 0.5083, 0.9127], ["Al", 0.5704, 0.2716, 0.7926], ["Al", 0.4915, 0.3387, 0.9374], ["O", 0.663, 0.9995, 0.9114], ["Zr", 0.6298, 0.6102, 0.7127], ["O", 0.6654, 0.9777, 0.6949]]}, "structure_after_r2scan": {"lattice_angstrom": [[9.228, 5.328, 0.0], [-9.228, 5.328, 0.0], [0.0, 0.0, 44.896]], "sites_fractional": [["Si", 0.9973, 0.4985, 0.6123], ["Si", 0.1641, 0.8297, 0.6083], ["Si", 0.9986, 0.9968, 0.6119], ["Si", 0.167, 0.3355, 0.6093], ["Si", 0.3366, 0.6657, 0.6097], ["Si", 0.333, 0.1603, 0.6123], ["Si", 0.4972, 0.4971, 0.6084], ["Si", 0.6679, 0.8324, 0.6099], ["Si", 0.498, 0.9937, 0.6126], ["Si", 0.6695, 0.3376, 0.6106], ["Si", 0.8349, 0.6682, 0.6107], ["Si", 0.8396, 0.1711, 0.6139], ["C", 0.166, 0.6621, 0.5973], ["C", 0.334, 0.997, 0.5966], ["C", 0.1673, 0.1659, 0.5982], ["C", 0.3335, 0.4994, 0.5951], ["C", 0.5005, 0.8326, 0.596], ["C", 0.4998, 0.3305, 0.5967], ["C", 0.6662, 0.6641, 0.5964], ["C", 0.835, 0.0021, 0.5975], ["C", 0.667, 0.1664, 0.5993], ["C", 0.835, 0.5011, 0.597], ["C", 0.9993, 0.8329, 0.5956], ["C", 0.0001, 0.3346, 0.5968], ["Si", 0.1661, 0.6649, 0.5546], ["Si", 0.334, 0.9999, 0.5546], ["Si", 0.1666, 0.166, 0.5552], ["Si", 0.3333, 0.5001, 0.5537], ["Si", 0.4999, 0.8336, 0.5544], ["Si", 0.4998, 0.3322, 0.5545], ["Si", 0.6668, 0.6662, 0.5544], ["Si", 0.8339, 0.0011, 0.5552], ["Si", 0.6665, 0.166, 0.5556], ["Si", 0.834, 0.5002, 0.5546], ["Si", 0.9994, 0.8334, 0.5542], ["Si", 0.9993, 0.3333, 0.5548], ["C", 0.1667, 0.5, 0.5404], ["C", 0.3333, 0.8333, 0.5404], ["C", 0.1667, 1.0, 0.5404], ["C", 0.3333, 0.3333, 0.5404], ["C", 0.5, 0.6667, 0.5404], ["C", 0.5, 0.1667, 0.5404], ["C", 0.6667, 0.5, 0.5404], ["C", 0.8333, 0.8333, 0.5404], ["C", 0.6667, 1.0, 0.5404], ["C", 0.8333, 0.3333, 0.5404], ["C", 0.0, 0.6667, 0.5404], ["C", 0.0, 0.1667, 0.5404], ["Si", 0.1667, 0.5, 0.4982], ["Si", 0.3333, 0.8333, 0.4982], ["Si", 0.1667, 1.0, 0.4982], ["Si", 0.3333, 0.3333, 0.4982], ["Si", 0.5, 0.6667, 0.4982], ["Si", 0.5, 0.1667, 0.4982], ["Si", 0.6667, 0.5, 0.4982], ["Si", 0.8333, 0.8333, 0.4982], ["Si", 0.6667, 1.0, 0.4982], ["Si", 0.8333, 0.3333, 0.4982], ["Si", 0.0, 0.6667, 0.4982], ["Si", 0.0, 0.1667, 0.4982], ["C", 0.1667, 0.6667, 0.4842], ["C", 0.3333, 0.0, 0.4842], ["C", 0.1667, 0.1667, 0.4842], ["C", 0.3333, 0.5, 0.4842], ["C", 0.5, 0.8333, 0.4842], ["C", 0.5, 0.3333, 0.4842], ["C", 0.6667, 0.6667, 0.4842], ["C", 0.8333, 0.0, 0.4842], ["C", 0.6667, 0.1667, 0.4842], ["C", 0.8333, 0.5, 0.4842], ["C", 0.0, 0.8333, 0.4842], ["C", 0.0, 0.3333, 0.4842], ["Si", 0.1667, 0.6667, 0.4421], ["Si", 0.3333, 0.0, 0.4421], ["Si", 0.1667, 0.1667, 0.4421], ["Si", 0.3333, 0.5, 0.4421], ["Si", 0.5, 0.8333, 0.4421], ["Si", 0.5, 0.3333, 0.4421], ["Si", 0.6667, 0.6667, 0.4421], ["Si", 0.8333, 0.0, 0.4421], ["Si", 0.6667, 0.1667, 0.4421], ["Si", 0.8333, 0.5, 0.4421], ["Si", 0.0, 0.8333, 0.4421], ["Si", 0.0, 0.3333, 0.4421], ["C", 1.0, 0.5, 0.4282], ["C", 0.1667, 0.8333, 0.4282], ["C", 0.0, 0.0, 0.4282], ["C", 0.1667, 0.3333, 0.4282], ["C", 0.3333, 0.6667, 0.4282], ["C", 0.3333, 0.1667, 0.4282], ["C", 0.5, 0.5, 0.4282], ["C", 0.6667, 0.8333, 0.4282], ["C", 0.5, 1.0, 0.4282], ["C", 0.6667, 0.3333, 0.4282], ["C", 0.8333, 0.6667, 0.4282], ["C", 0.8333, 0.1667, 0.4282], ["Si", 1.0, 0.5, 0.3861], ["Si", 0.1667, 0.8333, 0.3861], ["Si", 0.0, 0.0, 0.3861], ["Si", 0.1667, 0.3333, 0.3861], ["Si", 0.3333, 0.6667, 0.3861], ["Si", 0.3333, 0.1667, 0.3861], ["Si", 0.5, 0.5, 0.3861], ["Si", 0.6667, 0.8333, 0.3861], ["Si", 0.5, 1.0, 0.3861], ["Si", 0.6667, 0.3333, 0.3861], ["Si", 0.8333, 0.6667, 0.3861], ["Si", 0.8333, 0.1667, 0.3861], ["C", 0.1667, 0.6667, 0.372], ["C", 0.3333, 0.0, 0.372], ["C", 0.1667, 0.1667, 0.372], ["C", 0.3333, 0.5, 0.372], ["C", 0.5, 0.8333, 0.372], ["C", 0.5, 0.3333, 0.372], ["C", 0.6667, 0.6667, 0.372], ["C", 0.8333, 0.0, 0.372], ["C", 0.6667, 0.1667, 0.372], ["C", 0.8333, 0.5, 0.372], ["C", 0.0, 0.8333, 0.372], ["C", 0.0, 0.3333, 0.372], ["H", 0.1667, 0.6667, 0.3482], ["H", 0.3333, 0.0, 0.3482], ["H", 0.1667, 0.1667, 0.3482], ["H", 0.3333, 0.5, 0.3482], ["H", 0.5, 0.8333, 0.3482], ["H", 0.5, 0.3333, 0.3482], ["H", 0.6667, 0.6667, 0.3482], ["H", 0.8333, 0.0, 0.3482], ["H", 0.6667, 0.1667, 0.3482], ["H", 0.8333, 0.5, 0.3482], ["H", 0.0, 0.8333, 0.3482], ["H", 0.0, 0.3333, 0.3482], ["Si", 0.0006, 0.5034, 0.0004], ["Si", 0.1692, 0.8328, 0.9987], ["Si", 0.9988, 0.9992, 0.9984], ["Si", 0.1595, 0.3293, 0.0016], ["Si", 0.3318, 0.6624, 1.0], ["Si", 0.3372, 0.1714, 0.9974], ["Si", 0.4965, 0.4972, 0.0004], ["Si", 0.6665, 0.8331, 1.0], ["Si", 0.5046, 0.0061, 0.9992], ["Si", 0.6653, 0.3368, 0.0003], ["Si", 0.8317, 0.6693, 0.9993], ["Si", 0.832, 0.1708, 0.0009], ["C", 0.1684, 0.6668, 0.0138], ["C", 0.3352, 0.0024, 0.0121], ["C", 0.1662, 0.1652, 0.0127], ["C", 0.33, 0.4974, 0.0142], ["C", 0.4985, 0.8336, 0.0123], ["C", 0.5002, 0.335, 0.0145], ["C", 0.6634, 0.6661, 0.014], ["C", 0.8323, 0.002, 0.0133], ["C", 0.6665, 0.17, 0.0144], ["C", 0.8336, 0.5029, 0.0132], ["C", 0.0019, 0.8342, 0.0131], ["C", 0.9976, 0.3349, 0.0149], ["Si", 0.167, 0.6666, 0.056], ["Si", 0.3336, 0.0007, 0.0551], ["Si", 0.1667, 0.1656, 0.0554], ["Si", 0.3327, 0.4995, 0.0563], ["Si", 0.4994, 0.8332, 0.0556], ["Si", 0.5, 0.3335, 0.0561], ["Si", 0.666, 0.6662, 0.056], ["Si", 0.8332, 0.0003, 0.0558], ["Si", 0.6663, 0.1672, 0.0563], ["Si", 0.8333, 0.5007, 0.0558], ["Si", 0.0007, 0.8336, 0.0554], ["Si", 0.9993, 0.3335, 0.0566], ["C", 0.1667, 0.5, 0.07], ["C", 0.3333, 0.8333, 0.07], ["C", 0.1667, 1.0, 0.07], ["C", 0.3333, 0.3333, 0.07], ["C", 0.5, 0.6667, 0.07], ["C", 0.5, 0.1667, 0.07], ["C", 0.6667, 0.5, 0.07], ["C", 0.8333, 0.8333, 0.07], ["C", 0.6667, 1.0, 0.07], ["C", 0.8333, 0.3333, 0.07], ["C", 0.0, 0.6667, 0.07], ["C", 0.0, 0.1667, 0.07], ["Si", 0.1667, 0.5, 0.1122], ["Si", 0.3333, 0.8333, 0.1122], ["Si", 0.1667, 1.0, 0.1122], ["Si", 0.3333, 0.3333, 0.1122], ["Si", 0.5, 0.6667, 0.1122], ["Si", 0.5, 0.1667, 0.1122], ["Si", 0.6667, 0.5, 0.1122], ["Si", 0.8333, 0.8333, 0.1122], ["Si", 0.6667, 1.0, 0.1122], ["Si", 0.8333, 0.3333, 0.1122], ["Si", 0.0, 0.6667, 0.1122], ["Si", 0.0, 0.1667, 0.1122], ["C", 0.1667, 0.6667, 0.1262], ["C", 0.3333, 0.0, 0.1262], ["C", 0.1667, 0.1667, 0.1262], ["C", 0.3333, 0.5, 0.1262], ["C", 0.5, 0.8333, 0.1262], ["C", 0.5, 0.3333, 0.1262], ["C", 0.6667, 0.6667, 0.1262], ["C", 0.8333, 0.0, 0.1262], ["C", 0.6667, 0.1667, 0.1262], ["C", 0.8333, 0.5, 0.1262], ["C", 0.0, 0.8333, 0.1262], ["C", 0.0, 0.3333, 0.1262], ["Si", 0.1667, 0.6667, 0.1683], ["Si", 0.3333, 0.0, 0.1683], ["Si", 0.1667, 0.1667, 0.1683], ["Si", 0.3333, 0.5, 0.1683], ["Si", 0.5, 0.8333, 0.1683], ["Si", 0.5, 0.3333, 0.1683], ["Si", 0.6667, 0.6667, 0.1683], ["Si", 0.8333, 0.0, 0.1683], ["Si", 0.6667, 0.1667, 0.1683], ["Si", 0.8333, 0.5, 0.1683], ["Si", 0.0, 0.8333, 0.1683], ["Si", 0.0, 0.3333, 0.1683], ["C", 1.0, 0.5, 0.1821], ["C", 0.1667, 0.8333, 0.1821], ["C", 0.0, 0.0, 0.1821], ["C", 0.1667, 0.3333, 0.1821], ["C", 0.3333, 0.6667, 0.1821], ["C", 0.3333, 0.1667, 0.1821], ["C", 0.5, 0.5, 0.1821], ["C", 0.6667, 0.8333, 0.1821], ["C", 0.5, 1.0, 0.1821], ["C", 0.6667, 0.3333, 0.1821], ["C", 0.8333, 0.6667, 0.1821], ["C", 0.8333, 0.1667, 0.1821], ["Si", 1.0, 0.5, 0.2243], ["Si", 0.1667, 0.8333, 0.2243], ["Si", 0.0, 0.0, 0.2243], ["Si", 0.1667, 0.3333, 0.2243], ["Si", 0.3333, 0.6667, 0.2243], ["Si", 0.3333, 0.1667, 0.2243], ["Si", 0.5, 0.5, 0.2243], ["Si", 0.6667, 0.8333, 0.2243], ["Si", 0.5, 1.0, 0.2243], ["Si", 0.6667, 0.3333, 0.2243], ["Si", 0.8333, 0.6667, 0.2243], ["Si", 0.8333, 0.1667, 0.2243], ["C", 0.1667, 0.6667, 0.2384], ["C", 0.3333, 0.0, 0.2384], ["C", 0.1667, 0.1667, 0.2384], ["C", 0.3333, 0.5, 0.2384], ["C", 0.5, 0.8333, 0.2384], ["C", 0.5, 0.3333, 0.2384], ["C", 0.6667, 0.6667, 0.2384], ["C", 0.8333, 0.0, 0.2384], ["C", 0.6667, 0.1667, 0.2384], ["C", 0.8333, 0.5, 0.2384], ["C", 0.0, 0.8333, 0.2384], ["C", 0.0, 0.3333, 0.2384], ["H", 0.1667, 0.6667, 0.2622], ["H", 0.3333, 0.0, 0.2622], ["H", 0.1667, 0.1667, 0.2622], ["H", 0.3333, 0.5, 0.2622], ["H", 0.5, 0.8333, 0.2622], ["H", 0.5, 0.3333, 0.2622], ["H", 0.6667, 0.6667, 0.2622], ["H", 0.8333, 0.0, 0.2622], ["H", 0.6667, 0.1667, 0.2622], ["H", 0.8333, 0.5, 0.2622], ["H", 0.0, 0.8333, 0.2622], ["H", 0.0, 0.3333, 0.2622], ["Al", 0.3419, 0.5019, 0.6673], ["N", 0.1961, 0.8263, 0.763], ["O", 0.9956, 0.2126, 0.8858], ["O", 0.7972, 0.8039, 0.698], ["Al", 0.9482, 0.3604, 0.7435], ["O", 0.2443, 0.4396, 0.8614], ["O", 0.3879, 0.226, 0.8042], ["O", 0.5417, 0.2007, 0.9176], ["O", 0.8427, 0.3079, 0.9153], ["O", 0.6792, 0.1551, 0.8625], ["Zr", 0.1335, 0.6792, 0.9283], ["Al", 0.9284, 0.8262, 0.6701], ["N", 0.256, 0.6046, 0.8133], ["N", 0.3429, 0.8413, 0.9075], ["Al", 0.9456, 0.7742, 0.838], ["O", 0.9012, 0.725, 0.7597], ["Al", 0.9937, 0.5735, 0.848], ["O", 0.1738, 0.3652, 0.6458], ["Al", 0.4221, 0.25, 0.7275], ["O", 0.54, 0.0203, 0.9624], ["O", 0.1596, 0.8243, 0.6444], ["O", 0.1897, 0.2918, 0.8128], ["O", 0.4441, 0.9049, 0.8502], ["Al", 0.2299, 0.2012, 0.7842], ["O", 0.0725, 0.0262, 0.778], ["Al", 0.8315, 0.8349, 0.9469], ["O", 0.6702, 0.3642, 0.6483], ["O", 0.8249, 0.5618, 0.7037], ["O", 0.9879, 0.9495, 0.8388], ["O", 0.6566, 0.3318, 0.9635], ["Al", 0.9434, 0.0801, 0.7622], ["O", 0.944, 0.3992, 0.7042], ["Al", 0.7435, 0.6213, 0.7798], ["O", 0.0519, 0.2805, 0.7574], ["Zr", 0.4656, 0.0537, 0.8853], ["Al", 0.8117, 0.4195, 0.6796], ["O", 0.1436, 0.3357, 0.9648], ["O", 0.9819, 0.4867, 0.6503], ["N", 0.0399, 0.7095, 0.8148], ["Al", 0.6148, 0.0147, 0.8326], ["O", 0.5565, 0.2667, 0.7533], ["N", 0.5014, 0.3922, 0.7007], ["O", 0.0706, 0.8554, 0.6961], ["Al", 0.6829, 0.2026, 0.9411], ["O", 0.5274, 0.9903, 0.7483], ["O", 0.3563, 0.6602, 0.6465], ["Al", 0.4941, 0.5198, 0.8924], ["O", 0.9685, 0.6841, 0.9169], ["O", 0.0263, 0.5325, 0.7597], ["N", 0.854, 0.1984, 0.6522], ["Al", 0.6193, 0.1654, 0.7312], ["O", 0.1803, 0.8148, 0.9629], ["Al", 0.5255, 0.814, 0.6686], ["O", 0.3397, 0.6463, 0.9616], ["O", 0.6707, 0.8311, 0.9626], ["Al", 0.833, 0.9354, 0.8233], ["O", 0.8202, 0.6821, 0.9637], ["Al", 0.6854, 0.5401, 0.8364], ["Al", 0.9866, 0.3475, 0.9435], ["Al", 0.8051, 0.9616, 0.7113], ["O", 0.7984, 0.805, 0.9073], ["O", 0.3468, 0.6511, 0.7535], ["O", 0.842, 0.6749, 0.6468], ["O", 0.5739, 0.8711, 0.8], ["Al", 0.8602, 0.2555, 0.8774], ["O", 0.1286, 0.6364, 0.8757], ["Al", 0.0588, 0.8483, 0.7806], ["O", 0.7777, 0.2106, 0.7521], ["O", 0.4711, 0.4715, 0.6456], ["N", 0.8426, 0.6088, 0.8613], ["O", 0.9669, 0.3923, 0.8443], ["Al", 0.8035, 0.6315, 0.9014], ["O", 0.2798, 0.256, 0.7465], ["Al", 0.1462, 0.2736, 0.724], ["Zr", 0.0383, 0.6894, 0.722], ["Zr", 0.45, 0.666, 0.7878], ["O", 0.5893, 0.6015, 0.761], ["O", 0.9945, 0.9811, 0.648], ["O", 0.01, 0.5042, 0.9634], ["Zr", 0.3341, 0.2851, 0.8465], ["O", 0.6619, 0.8257, 0.6455], ["O", 0.6679, 0.2331, 0.695], ["Al", 0.6769, 0.1054, 0.6699], ["O", 0.1496, 0.4695, 0.9204], ["Al", 0.6872, 0.8655, 0.8886], ["O", 0.3576, 0.1923, 0.962], ["O", 0.7651, 0.9485, 0.75], ["Al", 0.1677, 0.3479, 0.8952], ["N", 0.3507, 0.1538, 0.6507], ["O", 0.8347, 0.2, 0.964], ["O", 0.7619, 0.7238, 0.8146], ["Al", 0.1409, 0.4176, 0.8286], ["N", 0.5012, 0.6998, 0.895], ["Al", 0.6768, 0.0292, 0.7737], ["O", 0.3755, 0.0693, 0.7166], ["N", 0.2001, 0.4276, 0.6994], ["Al", 0.4958, 0.3302, 0.663], ["Al", 0.1481, 0.662, 0.787], ["O", 0.9903, 0.0971, 0.7187], ["O", 0.3526, 0.1296, 0.8662], ["Al", 0.3075, 0.463, 0.9454], ["Al", 0.3095, 0.6224, 0.7144], ["O", 0.4699, 0.4781, 0.9637], ["Zr", 0.4949, 0.8374, 0.9352], ["N", 0.3378, 0.3694, 0.9123], ["N", 0.26, 0.7635, 0.7071], ["N", 0.4955, 0.9735, 0.6522], ["Zr", 0.336, 0.7057, 0.8677], ["O", 0.684, 0.4545, 0.8018], ["O", 0.978, 0.9868, 0.9624], ["N", 0.512, 0.473, 0.8524], ["O", 0.6159, 0.1304, 0.803], ["N", 0.4788, 0.6571, 0.6953], ["Al", 0.3452, 0.9038, 0.7371], ["Al", 0.028, 0.3585, 0.6701], ["Zr", 0.2935, 0.9589, 0.6732], ["O", 0.7158, 0.9288, 0.8514], ["O", 0.8474, 0.0668, 0.7981], ["O", 0.628, 0.4982, 0.9126], ["Al", 0.5669, 0.2608, 0.7924], ["Al", 0.4924, 0.3315, 0.9379], ["O", 0.6577, 0.9887, 0.9107], ["Zr", 0.6252, 0.6034, 0.7127], ["O", 0.6617, 0.9703, 0.6947]]}, "definitions": "The barrier for holes is the channel's valence edge less the insulator's, and that for electrons is the insulator's conduction edge less the channel's. By our own rule, the glass's valence edge passes over one filled level for every 20 anions, which in oxides usually puts it 0.2 to 0.7 eV under the highest, and with nitrogen can put it further. Its conduction edge passes over up to as many empty levels that are spread over fewer than ten atoms.", "run_times": ["r²SCAN and HSE06 on the channel's crystal (8 atoms): 8 s on 16 vCPUs (Intel Xeon).", "melt, quench and vibrations of the glass with PET-MAD, 6 runs (123 atoms): 2,378 to 3,156 s each on 4 vCPUs (AMD EPYC).", "r²SCAN relaxation of the glass in the DFT code, 6 runs (123 atoms): 131 to 449 s each on 16 vCPUs (Intel Xeon).", "levels of the glass in the DFT code, once with HSE06 and twice with dielectric-dependent PBE0, 6 runs (123 atoms): 229 to 323 s each on 16 vCPUs (Intel Xeon).", "melt and quench of the insulator on the channel with PET-MAD, 10 runs (292 atoms): 984 to 1,915 s each on 16 vCPUs (AMD EPYC, Intel Xeon).", "r²SCAN relaxation of the stack in the DFT code, 10 runs (388 atoms): 193 to 281 s each on 16 vCPUs (Intel Xeon)."]}